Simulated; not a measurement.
{"formula": "Ag2SnF7", "space_group": "C2/c", "property": "band gap and magnetic moments under pressure", "method": {"name": "r²SCAN, from cells of slightly less and more volume with the shape and atoms relaxed, at 0 K", "program": "dft", "known_error": "In our tests of r²SCAN on nine mostly stiff crystals without moments, the gap's dE/d ln V was on average 1.0 eV from the measured one and its dE/dP 7 meV per GPa, though a soft crystal's error per GPa can be many times that, and those tests say nothing of a magnet's slopes."}, "notes": ["The slopes leave out spin–orbit coupling, which can change them.", "The remaining notes are on the crystal's structure and ground state.", "r²SCAN can choose the wrong magnetic order, or give one to a crystal that really has none."], "caution": "Some of these results are doubtful; see the notes after them.", "structure": {"cell": {"a": 11.772, "b": 6.48, "c": 8.548, "beta": 124.18}, "sites": [["Ag", "8f", 0.1929, 0.0708, 0.2923], ["Sn", "4e", 0, 0.6336, 0.25], ["F", "4e", 0, 0.9729, 0.25], ["F", "8f", 0.1423, 0.2989, 0.0184], ["F", "8f", 0.1311, 0.3923, 0.3306], ["F", "8f", 0.1192, 0.2778, 0.6569]], "relaxed_in": "r²SCAN", "starting_structure": "a calculated one from the Alexandria database"}, "values": {"gap_slope_with_pressure_meV_per_GPa": 14.9, "gap_slope_with_log_volume_eV": -0.59, "least_direct_gap_slope_with_log_volume_eV": 1.22, "log_moment_slope_with_log_volume": 0.06, "hydrostatic_bulk_modulus_GPa": 39.5}, "ground_state": {"method": "r²SCAN", "program": "dft", "energy_above_hull_meV_per_atom": 28, "band_gap_eV": 0.37, "band_gap_with_spin_orbit_eV": 0.36, "magnetic_order": "ferromagnetic", "kind_of_order_is_decided_in_this_method": false}, "notes_on_the_results": {"notes": ["With 1% less and more volume (steps of 0.01 in ln V), and the shape and atoms relaxed, in the same magnetic order, the pressure changes by +0.41 and −0.38 GPa, which is a bulk modulus of 39.5 GPa. Each 1% of volume changes a by 0.13%, b by 0.18% and c by 0.66%, and the angles too.", "The r²SCAN gap changes by +6 meV when squeezed and by −5 meV when stretched, so dE/d ln V is −0.59 eV and dE/dP is 14.9 meV per GPa.", "The least direct gap changes by −11 meV when squeezed and by +13 meV when stretched, so its dE/d ln V is 1.22 eV and its dE/dP is −30.8 meV per GPa.", "The integral of the spin density's size, which is 0.11 μB per atom, changes by −0.06% when squeezed and by +0.07% when stretched, so d ln m/d ln V is 0.06. The net moment doesn't change.", "A slope of under 1 eV in the volume is within the method's error, so even its sign is unsure.", "The remaining notes are on the crystal's structure and ground state.", "The magnetic order is undecided, since the lowest states are too close to rank with confidence.", "The gap depends on the order: in r²SCAN and on the same k-points, another state, with opposed spins and no net moment, has a gap that is 0.06 eV wider.", "Without a U, the gap in r²SCAN of a compound with moments on an open d shell can be several times too narrow."]}, "run_times": {"this_property": ["r²SCAN relaxation in a fixed cell, 7 runs (20 atoms, 160 k-points, spin-polarised): from 20 s (3 steps) to 56 s (5 steps) on 16 vCPUs (AMD EPYC), summing to 4.4 min.", "r²SCAN single point with band energies, 3 runs (20 atoms, 160 k-points, bands at 54 k-points, spin-polarised): 12 to 18 s each on 16 vCPUs (AMD EPYC), summing to 42 s.", "Together these used 81 vCPU-minutes."]}}